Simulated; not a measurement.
{"formula": "MnFeTe2", "space_group": "P-4m2", "property": "orbital make-up of the electronic states", "method": {"name": "r²SCAN+rVV10, with Löwdin's projections of the states", "program": "our DFT code", "known_error": "In our tests on 61 crystals, our DFT code and VASP agreed within 0.05 eV on a centre and 1 point on a share nine times in ten, but another choice of orbitals often changes a share by 10 to 60% of itself, and typically moves a centre by 0.1 eV, or by 0.3 for an early metal's d and 0.7 for a metal's p."}, "notes": ["Our DFT code projects the states on free atoms' orbitals, made orthogonal by Löwdin's method, and our own script averages over energy, so counts and shares are approximate.", "A shell's centre is the mean energy of the middle 80% of its filled states, over all its element's atoms, and its marks are the means around their 10% and 90% points. Its count includes its share of the bonds, so a formally empty shell has one too.", "Energies are from the valence-band top, and states are counted down to −12 eV, or −17 for Te 5s and Te 5p. A shell may have gaps between its marks, so its centre is a mean and needn't be a level. Weight in a distant band can pull a mark far out, and the centre too.", "The shares of the highest filled and the lowest empty state are means over any states that are degenerate with them. Those within 0.3 eV can differ, since a flatter band nearby can outweigh that state.", "The rest of the states lies in shells that aren't named, such as most elements' outer s, or in no orbital, as between the atoms. Most metals' empty p shells aren't projected on, so their neighbours' counts and shares take in part of that weight.", "These states are calculated without spin–orbit coupling, which would split Te 5p.", "The remaining notes are on the crystal's structure and ground state.", "r²SCAN's large moments can open a gap in a chalcogenide or pnictide of Fe, Co or Ni that is really a metal, as FeSe is, though a real gap may also be over twice as wide.", "r²SCAN+rVV10 can choose the wrong magnetic order, or give one to a crystal that really has none."], "caution": "The crystal's structure or ground state is in some doubt; see the notes after the results.", "structure": {"cell": {"a": 4.12, "c": 6.298}, "sites": [["Mn", "1a", 0, 0, 0], ["Fe", "1b", 0.5, 0.5, 0], ["Te", "2g", 0, 0.5, 0.2716]], "relaxed_in": "r²SCAN+rVV10", "starting_structure": "a calculated one from the Alexandria database"}, "values": {"filled_shells": {"Mn 3d": {"electrons_per_atom": 5.6, "centre_eV": -2.86, "lower_mark_eV": -4.3, "upper_mark_eV": -0.9}, "Fe 3d": {"electrons_per_atom": 6.6, "centre_eV": -3.01, "lower_mark_eV": -4.5, "upper_mark_eV": -0.6}, "Te 5s": {"electrons_per_atom": 1.9, "centre_eV": -11.23, "lower_mark_eV": -11.8, "upper_mark_eV": -7.5}, "Te 5p": {"electrons_per_atom": 4.6, "centre_eV": -2.72, "lower_mark_eV": -4.7, "upper_mark_eV": -0.8}}, "shares_within_0.3_eV_of_the_valence_band_top_percent": {"Fe 3d": 50, "Te 5p": 29, "Mn 3d": 18, "the rest": 3}, "shares_within_0.3_eV_of_the_conduction_band_bottom_percent": {"Fe 3d": 61, "Mn 3d": 19, "Te 5p": 10, "the rest": 10}, "shares_of_the_highest_filled_state_percent": {"Te 5p": 39, "Fe 3d": 38, "Mn 3d": 20, "the rest": 2}, "shares_of_the_lowest_empty_state_percent": {"Fe 3d": 60, "Mn 3d": 15, "Te 5p": 7, "the rest": 18}}, "ground_state": {"method": "r²SCAN+rVV10", "program": "our DFT code", "energy_above_hull_meV_per_atom": 71, "magnetic_order": "antiferromagnetic", "kind_of_order_is_decided_in_this_method": false}, "notes_on_the_results": {"notes": ["The remaining notes are on the crystal's structure and ground state.", "The magnetic order is undecided, since the states that were compared may fill their orbitals differently.", "In its magnetic order, a distortion strains the crystal by up to 2.7%, which is averaged out in the structure that is given."]}, "run_times": {"this_property": ["Our DFT code, r²SCAN+rVV10 single point with density of states (8 atoms, 6×6×6 k-mesh, 11×11×11 k-mesh for the density of states, spin-polarised): 64 s on 16 vCPUs (AMD EPYC)."]}}